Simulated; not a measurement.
{"formula": "YNbCo2Sb2", "space_group": "Pmn2_1", "property": "electric field gradients and quadrupole couplings", "method": {"name": "r²SCAN", "program": "dft", "known_error": "In our tests on 74 crystals, 83 quadrupole couplings of various elements lay typically 10% from the measured ones, and within 25% four times in five, though small ones can be far off."}, "notes": ["The gradients are for atoms at rest. Vzz is the tensor's principal value of largest size. A coupling is the size of eQVzz/h, for the isotope's tabulated quadrupole moment Q (Stone, IAEA, INDC(NDS)-0833, 2021). A site's number counts its element's sites in the structure's order.", "Spin–orbit coupling is left out, which can move the gradients at and beside Sb. In our tests it moved some heavy elements' by next to nothing, and Bi's in Bi₂Se₃ by over half.", "The remaining notes are on the crystal's structure and ground state.", "r²SCAN puts the magnetic metals Cr, Fe and Co too low in energy beside many of their compounds, so one that has been made can seem unstable, most of all where that element is among its competing phases."], "caution": "The crystal's structure or ground state is in some doubt; see the notes after the results.", "values": {"sites": {"Y": {"Vzz_1e21_V_per_m2": -2.19, "asymmetry": 0.04}, "Nb": {"Vzz_1e21_V_per_m2": 1.46, "asymmetry": 0.3, "isotope": "93Nb", "quadrupole_coupling_size_MHz": 11.3, "highest_NQR_line_MHz": 1.87}, "Co1": {"Vzz_1e21_V_per_m2": -3.18, "asymmetry": 0.2, "isotope": "59Co", "quadrupole_coupling_size_MHz": 32.3, "highest_NQR_line_MHz": 6.9}, "Co2": {"Vzz_1e21_V_per_m2": 7.93, "asymmetry": 0.23, "isotope": "59Co", "quadrupole_coupling_size_MHz": 80.5, "highest_NQR_line_MHz": 17.2}, "Sb1": {"Vzz_1e21_V_per_m2": 6.11, "asymmetry": 0.7, "Vzz_axis": "at 79° to its shortest bond (to Co)", "isotope": "121Sb", "quadrupole_coupling_size_MHz": 80.2, "highest_NQR_line_MHz": 22.3}, "Sb2": {"Vzz_1e21_V_per_m2": -4.79, "asymmetry": 0.7, "Vzz_axis": "at 32° to its shortest bond (to Co)", "isotope": "121Sb", "quadrupole_coupling_size_MHz": 62.9, "highest_NQR_line_MHz": 17.5}}}, "structure": {"cell": {"a": 4.304, "b": 8.684, "c": 6.119}, "sites": [["Y", "2a", 0, 0.1223, 0], ["Nb", "2a", 0, 0.6212, 0.0164], ["Co", "2a", 0, 0.3899, 0.2731], ["Co", "2a", 0, 0.8445, 0.2309], ["Sb", "2a", 0, 0.1363, 0.4993], ["Sb", "2a", 0, 0.6209, 0.5197]], "relaxed_in": "r²SCAN", "starting_structure": "a calculated one from the Open Quantum Materials Database"}, "ground_state": {"method": "r²SCAN", "program": "dft", "energy_above_hull_meV_per_atom": 69, "magnetic_order": "none"}, "notes_on_the_results": {"notes": ["By Löwdin's projections, Sb1's p orbital along the axis of Vzz holds 1.24 electrons, and the two across it 1.25 each on average; Sb2's p orbital along the axis of Vzz holds 1.24 electrons, and the two across it 1.22 each on average. These counts move charge from anions to cations, so they compare only between sites with like neighbours, and to about 0.03 electron. In our tests an imbalance of under 0.2 electron followed the gradient poorly.", "The remaining notes are on the crystal's structure and ground state.", "Without spin–orbit coupling, a narrow gap in r²SCAN of a compound of Sb, Te, Hg or Tl can be too wide as well as too narrow."]}, "run_times": {"this_property": ["r²SCAN single point with electric field gradients (12 atoms, 180 k-points): 35 s on 4 vCPUs (AMD EPYC).", "r²SCAN single point (12 atoms, 180 k-points): 44 s on 4 vCPUs (AMD EPYC).", "Together these used 5.3 vCPU-minutes."]}}